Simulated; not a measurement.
{"formula": "La3Fe3Ga", "space_group": "Cmcm", "property": "magnetic ground state among collinear orders", "method": {"name": "r²SCAN", "program": "dft", "known_error": "On metals of V to Ni other than oxides and halides in our tests, it told rightly whether a magnet has a net moment or is an antiferromagnet in 82 of 96, made strong magnets' net moments 14% too large on average, and gave moments to 13 of 22 that have no magnetic order. Its competing phases and elements may have used any of our builds. Put on one zero, their energies agreed within 0.13 meV per atom in nine of ten, but about one magnetic run in fifty ended in another state."}, "notes": ["The moments are spins alone, and a site's is that within a sphere whose radius is about 0.4 of its atom's shortest bond.", "A label such as La1 counts that element's sites, in the structure's order.", "r²SCAN puts the magnetic metals Cr, Fe and Co too low in energy beside many of their compounds, so one that has been made can seem unstable, most of all where that element is among its competing phases.", "Plain r²SCAN's moments in the antiferromagnetic metals that we tested were about right where the measured ones are large, but 1 to 2 μB too high where those are about 2 μB or less. Plain r²SCAN also gives moments, small or large, to many metals that have no magnetic order."], "caution": "Some of these results are doubtful; see the notes after them.", "structure": {"cell": {"a": 4.396, "b": 10.895, "c": 13.449}, "sites": [["La", "4c", 0, -0.0183, 0.25], ["La", "8f", 0, 0.2672, 0.1068], ["Fe", "4c", 0, 0.6656, 0.25], ["Fe", "8f", 0, 0.4369, 0.5855], ["Ga", "4a", 0, 0, 0]], "relaxed_in": "r²SCAN", "starting_structure": "a guess, made by putting other elements into a known structure and scaling its cell"}, "values": {"magnetic_order": "antiferromagnetic", "kind_of_order_is_decided_in_this_method": true, "net_moment_μB_per_formula_unit": 0.0, "site_moments_μB": {"La1": [0.06, -0.06], "Fe1": [2.61, -2.61], "Fe2": [2.71, -2.71]}, "list_of_orders": [{"order": "the ground state's order (spins opposed in none of the Fe1–Fe2 pairs at 2.45 Å, all of the Fe2–Fe2 pairs at 2.72 Å, all of the Fe1–Fe1 pairs at 4.46 Å and half of the Fe2–Fe2 pairs at 5.05 Å)", "energy_meV_per_magnetic_atom": -50}, {"order": "spins opposed in none of the Fe1–Fe2 pairs at 2.45 Å, none of the Fe2–Fe2 pairs at 2.72 Å, all of the Fe1–Fe1 pairs at 4.46 Å and half of the Fe2–Fe2 pairs at 5.05 Å", "energy_meV_per_magnetic_atom": -22}, {"order": "parallel spins", "energy_meV_per_magnetic_atom": 0}, {"order": "spins opposed in all of the Fe1–Fe2 pairs at 2.45 Å, none of the Fe2–Fe2 pairs at 2.72 Å, none of the Fe1–Fe1 pairs at 4.46 Å and none of the Fe2–Fe2 pairs at 5.05 Å", "energy_meV_per_magnetic_atom": 132}]}, "ground_state": {"method": "r²SCAN", "program": "dft", "energy_above_hull_meV_per_atom": 218}, "notes_on_the_results": {"notes": ["By their coarse meshes of k-points, the list's energies can be several meV off.", "Spins are parallel out to 2.48 Å, and opposed in all of the Fe2–Fe2 pairs at 2.68 Å.", "This is the lowest state found from 23 collinear starts. The list's distances and energies, per Fe, are from rougher runs with fewer k-points, on the structure relaxed from parallel spins. With the two compared states relaxed and with the full k-points, this state lies 69 meV per Fe below parallel spins. The list leaves out further states, from +2.2 up.", "In its magnetic order, a distortion strains the crystal by up to 0.4% and shifts atoms by up to 0.02 Å, which is averaged out in the structure that is given."]}}